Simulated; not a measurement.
{"formula": "HgTaSe2", "space_group": "P-6m2", "property": "magnetic ground state among collinear orders", "method": {"name": "r²SCAN+rVV10", "program": "dft", "known_error": "On metals with no moment on V to Ni or in an f shell in our tests, it told rightly whether a magnet has a net moment or is an antiferromagnet in 4 of 7, gave moments to 7 of 18 that have no magnetic order, and made weak magnets' moments several times too large. Its competing phases and elements may have used any of our builds. Put on one zero, their energies agreed within 0.13 meV per atom in nine of ten, but about one magnetic run in fifty ended in another state."}, "notes": ["The moments are spins alone, and a site's is that within a sphere whose radius is about 0.4 of its atom's shortest bond.", "The values with spin–orbit coupling rest on a further run, with no atom moved and the spins started along c. All the others leave it out.", "The magnetic orders were compared without spin–orbit coupling, which is strong on Ta, and can change which is lowest."], "caution": "Some of these results are doubtful; see the notes after them.", "structure": {"cell": {"a": 3.42, "c": 9.962}, "sites": [["Hg", "1a", 0, 0, 0], ["Ta", "1d", "1/3", "2/3", 0.5], ["Se", "2g", 0, 0, 0.3319]], "relaxed_in": "r²SCAN+rVV10", "starting_structure": "a calculated one, made by putting other elements into a structure from the Materials Project or the Crystallography Open Database and relaxing it with the learned potential PET-OMat"}, "values": {"magnetic_order": "ferromagnetic", "kind_of_order_is_decided_in_this_method": false, "net_moment_μB_per_formula_unit": 0.75, "magnetisation_T": 0.087, "site_moments_μB": {"Ta": 0.35}, "spin_polarisation_at_fermi_level_percent": -28, "with_spin_orbit": {"sizes_of_spin_moments_μB": {"Ta": 0.28}, "net_spin_moment_μB_per_formula_unit": 0.61}, "without_it_on_the_same_k_points": {"sizes_of_spin_moments_μB": {"Ta": 0.34}, "net_spin_moment_μB_per_formula_unit": 0.72}, "list_of_orders": [{"order": "parallel spins", "energy_meV_per_magnetic_atom": 0}, {"order": "spins opposed in all of the Ta–Ta pairs at 9.98 Å", "energy_meV_per_magnetic_atom": 1.7}, {"order": "no moments", "energy_meV_per_magnetic_atom": 19.8}]}, "ground_state": {"method": "r²SCAN+rVV10", "program": "dft", "energy_above_hull_meV_per_atom": 57}, "notes_on_the_results": {"notes": ["By their coarse meshes of k-points, the list's energies can be several meV off.", "The polarisation is averaged over about 0.1 eV, and is negative since it favours the minority spin.", "The crystal's strongest bonds, judged by their lengths, formed layers before its relaxation, and now form a three-dimensional network.", "The magnetic order is undecided, since the lowest states are too close to rank with confidence. One of them has opposed spins and no net moment, and the values are for another. DFT often gives a metal weak moments that the real one lacks, so this one's may not be real.", "This is the lowest state found from nine collinear starts. The list's distances and energies, per Ta, are from rougher runs with fewer k-points, on the structure relaxed from parallel spins. With the two compared states relaxed and with the full k-points, the best other state lies 2.4 meV per Ta higher."]}}